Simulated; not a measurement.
{"formula": "CeHgBr6", "space_group": "P-31m", "property": "refractive index and optical absorption", "method": {"name": "r²SCAN+rVV10 by independent particles, moved to HSE06's gap, without excitons, local fields, phonons or spin–orbit coupling", "program": "dft", "known_error": "In our tests on 54 crystals with direct gaps over 1.2 eV, it missed the refractive index measured below the gap by 3% on average, while Abbe numbers were about a quarter too high, and absorption near the edge was often only half the measured."}, "notes": ["The onsets share the error of HSE06's gap. In our three tests on gaps that end in an empty f level, HSE06 without spin–orbit coupling lay 0 to 1.1 eV above the measured optical gap.", "The remaining notes are on the crystal's structure and ground state.", "r²SCAN leaves the 4f electron of trivalent Ce at the Fermi level, which can make an insulator a metal. A partly filled 4f shell has several states in r²SCAN, and a calculation can end in one that is up to 0.1 eV per atom above the lowest.", "The gap of a halide in r²SCAN+rVV10 is typically 25 to 35% too narrow, by our tests.", "With spin–orbit coupling a gap in r²SCAN+rVV10 is usually too narrow, so it needn't be nearer the real one than the gap without."], "caution": "Some of these results are doubtful; see the notes after them.", "values": {"refractive_index_at_long_wavelengths": 2.12, "electronic_permittivity": 4.48, "refractive_index_at_589_nm": 2.34, "refractive_index_at_589_nm_by_polarisation": {"across c": 2.28, "along c": 2.45}, "birefringence_at_long_wavelengths": 0.106, "birefringence_at_589_nm": 0.178, "abbe_number": null, "onset_of_direct_absorption_at_1_per_μm_eV": 2.39, "onset_above_band_gap_eV": 0.06, "onset_of_direct_absorption_at_10_per_μm_eV": 2.55, "direct_absorption_at_589_nm_per_μm": 0, "efficiency_of_an_ideal_solar_cell_0.5_μm_thick_by_direct_absorption_percent": 13.9}, "structure": {"cell": {"a": 6.7, "c": 6.891}, "sites": [["Ce", "1a", 0, 0, 0], ["Hg", "1b", 0, 0, 0.5], ["Br", "6k", 0.3314, 0, 0.2469]], "relaxed_in": "r²SCAN+rVV10", "starting_structure": "a calculated one from the Alexandria database"}, "ground_state": {"method": "r²SCAN+rVV10", "program": "dft", "energy_above_hull_meV_per_atom": 57, "magnetic_order": "none"}, "notes_on_the_results": {"notes": ["Every transition is moved up by 1.12 eV, which makes the least direct gap 2.36 eV, as in HSE06. The band gap in HSE06 is 2.33 eV, and without phonons nothing is absorbed between the two.", "The transition across r²SCAN+rVV10's least direct gap, at K, is weak: its Kane energy 2|p|²/m is 0.02 eV, as a mean over polarisations (0.03 across c and 0.00 along c). That is summed over the 3 transitions within about 0.03 eV of the lowest. The first transition at that point whose mean Kane energy is 1 eV or more lies 2.81 eV higher.", "Some polarisation reaches 1 per μm at 2.37 eV, and at 2.50 eV all of them do, a spread of 0.13 eV. By axis, it is first reached at 2.37 eV across c and 2.50 eV along c. In between, the strongest absorption falls back to 1.8 per μm, at 2.46 eV.", "Up to 9 eV, the mean ε₂, smoothed by 0.1 eV, has 5 peaks, of which the lowest in energy and the most prominent are 3.3 at 2.8 eV, 4.0 at 5.0 eV, 4.4 at 6.3 eV and 7.2 at 8.8 eV.", "The mean index rises by 0.6290 from 656 to 486 nm, for an Abbe number of 2.1, which doesn't count, since the crystal absorbs at or near those wavelengths.", "Sunlight (AM1.5G) offers 8.5 mA/cm² above the band gap of 2.33 eV, of which a film 500 nm thick on a mirror, with no reflection at its front, absorbs 7.5. With only the radiative loss of a perfect absorber with that gap, a film's efficiency would be 13.9%.", "Local fields would lower the index and the absorption most for light polarised perpendicular to its chains. If p, d or f levels of Hg form a band edge, spin–orbit coupling mixes them, which can brighten a weak or forbidden transition, though not one that parity forbids, and can shrink the spread between polarisations. r²SCAN+rVV10 misplaces the f levels of Ce, so the transitions from or to them are unreliable.", "Spin–orbit coupling, which is left out, narrows the least direct gap by 0.25 eV, and may move the onsets by as much.", "The remaining notes are on the crystal's structure and ground state.", "The crystal's relaxation began in space group C2/m with 8 atoms in the primitive cell, and ended within 0.03 Å of the higher symmetry of space group P-31m.", "Its Ce comes out tetravalent, with no moment, which is doubtful in a compound without N, O, F or Cl: in our tests Ce was trivalent in all 30 such compounds that had a gap and a measured structure, though most of their formulas ask for that. So the real crystal, if it exists, may have moments on Ce, and then a narrower gap or none, whatever the method's usual error."]}, "run_times": {"this_property": ["HSE06 single point with band energies (8 atoms, 4×4×4 k-mesh, bands at 7 k-points): 2.5 min on 16 vCPUs (Intel Xeon).", "r²SCAN+rVV10 single point with independent-particle optics (8 atoms, 60 k-points, 30-point k-mesh for the optics, 96 bands, k·p interpolation between the k-points): 85 s on 4 vCPUs (Intel Xeon).", "r²SCAN+rVV10 single point with independent-particle optics (8 atoms, 60 k-points, 1 k-point for the optics, 26 empty bands): 51 s on 4 vCPUs (Intel Xeon).", "Together these used 49 vCPU-minutes."]}}